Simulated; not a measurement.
{"formula": "Y2SnSe4", "space_group": "C2/m", "property": "Seebeck coefficient against doping and temperature", "of": {"carriers": "electrons"}, "method": {"name": "Boltzmann equation at a constant relaxation time, on HSE06's bands with spin–orbit coupling, as our own script fitted them to its levels and r²SCAN's", "program": "The DFT code and BoltzTraP2 26.3.1", "known_error": "In our tests on 16 doped crystals with gaps under 1 eV in r²SCAN, it missed 66 measured coefficients by 20 μV/K in the median, and nine in ten by under 70."}, "notes": ["BoltzTraP2 interpolated the bands from 529 k-points that symmetry leaves distinct, and misses further points near the edges by about 1 meV.", "Each mass is that of one parabolic band with as many electrons and the same conductivity or Seebeck coefficient.", "The values without an axis are for grains of all orientations side by side. In so low a symmetry the axes are the conductivity's principal ones, which are found anew at each doping and temperature.", "While one sign of carrier conducts, the coefficient depends on how the relaxation time changes with energy, and not on its length. The second set of values has scattering in proportion to the density of states, which in doped crystals missed measurements by more, nearly always falling short, and sometimes had the wrong sign.", "The highest power factor is sought among the dopings of 10¹⁷ to 10²¹ per cm³ that give the coefficient the carriers' own sign, and leave the Fermi level within 0.5 eV of the gap.", "Doping only moves the Fermi level in the static crystal's bands, which is crude at 10²¹ per cm³. Phonon drag and polarons are left out, and whether the crystal can be so doped or so heated isn't calculated."], "caution": "Some of these results are doubtful; see the notes after them.", "values": {"net_doping_per_cm3": [1e+18, 1e+19, 1e+20, 1e+21], "seebeck_coefficient_microvolt_per_K": {"300 K": [-541, -344, -159, -36], "600 K": [-626, -428, -234, -71], "900 K": [-668, -474, -278, -101]}, "seebeck_coefficient_with_scattering_by_density_of_states_microvolt_per_K": {"300 K": [-489, -294, -120, -22], "600 K": [-579, -381, -192, -49], "900 K": [-614, -431, -237, -71]}, "seebeck_coefficient_by_axis_microvolt_per_K": {"best conducting": {"300 K": [-541, -344, -161, -35], "600 K": [-627, -429, -235, -69], "900 K": [-667, -474, -277, -97]}, "second": {"300 K": [-535, -338, -156, -39], "600 K": [-623, -426, -233, -75], "900 K": [-669, -475, -280, -106]}, "third": {"300 K": [-549, -351, -160, -36], "600 K": [-627, -429, -234, -71], "900 K": [-669, -475, -278, -103]}}, "conductivity_over_relaxation_time_1e18_per_ohm_m_s": {"300 K": [0.058, 0.58, 5.9, 53], "600 K": [0.058, 0.58, 5.7, 51], "900 K": [0.055, 0.55, 5.5, 49]}, "conductivity_over_relaxation_time_by_axis_1e18_per_ohm_m_s": {"best conducting": {"300 K": [0.073, 0.73, 7.5, 68], "600 K": [0.073, 0.73, 7.3, 65], "900 K": [0.071, 0.7, 7.0, 62]}, "second": {"300 K": [0.062, 0.62, 6.1, 53], "600 K": [0.059, 0.59, 5.8, 52], "900 K": [0.057, 0.56, 5.6, 50]}, "third": {"300 K": [0.04, 0.4, 4.2, 37], "600 K": [0.041, 0.41, 4.0, 35], "900 K": [0.039, 0.39, 3.8, 34]}}, "undoped_seebeck_coefficient_microvolt_per_K": {"600 K": -116, "900 K": -106}, "undoped_seebeck_coefficient_with_scattering_by_density_of_states_microvolt_per_K": {"600 K": 574, "900 K": 369}, "undoped_seebeck_coefficient_by_axis_microvolt_per_K": {"best conducting": {"600 K": -22, "900 K": -58}, "second": {"600 K": -245, "900 K": -147}, "third": {"600 K": -131, "900 K": -139}}, "undoped_conductivity_over_relaxation_time_1e18_per_ohm_m_s": {"600 K": 6.2e-05, "900 K": 0.0054}, "undoped_conductivity_over_relaxation_time_by_axis_1e18_per_ohm_m_s": {"best conducting": {"600 K": 8.4e-05, "900 K": 0.0072}, "second": {"600 K": 5.7e-05, "900 K": 0.0052}, "third": {"600 K": 4.4e-05, "900 K": 0.0037}}, "undoped_carriers_of_each_sign_per_cm3": {"600 K": 570000000000000.0, "900 K": 5.2e+16}, "fermi_level_above_the_conduction_band_bottom_eV": {"300 K": [-0.09, -0.03, 0.05, 0.25], "600 K": [-0.25, -0.12, 0.01, 0.24], "900 K": [-0.42, -0.24, -0.05, 0.23]}, "conductivity_mass_in_electron_masses": {"300 K": [0.48, 0.48, 0.48, 0.54], "600 K": [0.49, 0.49, 0.49, 0.56], "900 K": [0.51, 0.51, 0.52, 0.58]}, "seebeck_mass_in_electron_masses": {"300 K": [1.4, 1.4, 1.4, 1.2], "600 K": [1.4, 1.4, 1.4, 1.2], "900 K": [1.3, 1.3, 1.3, 1.2]}, "highest_power_factor_over_relaxation_time_1e10_W_per_m_K2_s": {"300 K": 15, "600 K": 37, "900 K": 58}, "doping_at_that_power_factor_per_cm3": {"300 K": 2e+20, "600 K": 3e+20, "900 K": 4e+20}, "seebeck_coefficient_at_that_power_factor_microvolt_per_K": {"300 K": -130, "600 K": -151, "900 K": -161}, "gap_of_these_bands_eV": 1.2}, "structure": {"cell": {"a": 15.382, "b": 4.127, "c": 7.139, "beta": 115.51}, "sites": [["Y", "4i", 0.2691, 0, 0.2793], ["Sn", "2a", 0, 0, 0], ["Se", "4i", 0.1291, 0, 0.4522], ["Se", "4i", 0.3577, 0, 0.0036]], "relaxed_in": "r²SCAN+rVV10", "starting_structure": "a calculated one from the Alexandria database"}, "ground_state": {"method": "r²SCAN+rVV10", "program": "dft", "energy_above_hull_meV_per_atom": 70, "magnetic_order": "none"}, "notes_on_the_results": {"notes": ["The bands are r²SCAN's, corrected by a fit to HSE06's own levels at 52 k-points. Near the edges the fit misses a point that is left out of it by about 2 meV, on average.", "The bands have a gap of 1.20 eV, against a gap of 0.91 eV in r²SCAN with spin–orbit coupling.", "Within 0.3 eV of their bottom, the conduction bands have minima at Γ (one valley) and at the zone-boundary point k = (0.5, 0.5, −0.5) (2 valleys, 0.01 eV higher). Here k is in the reciprocal axes of the conventional cell. Valleys with a barrier of under 15 meV between them count as one.", "At 900 K and light doping, the undoped crystal's own electrons and holes shrink the second set's values, which then hang on the gap.", "The undoped values hang on the gap, and the coefficient above all on the assumption that electrons and holes have the same relaxation time. At 600 and 900 K the two sets disagree even in its sign, so the bands alone don't settle it. At 600 and 900 K they hold only for a perfect crystal, since a real one's defects can outnumber so few carriers. At 600 K the coefficient can be tens of μV/K off, since the sums count no state over 18 kT from the Fermi level. At 300 K the gap is too wide for the sums to give them.", "The remaining notes are on the crystal's structure and ground state.", "At its size, the gap in r²SCAN+rVV10 is typically 20 to 40% too narrow, by our tests, and can be under half the real one."]}, "run_times": {"this_property": ["r²SCAN single point, 2 runs (7 atoms): 9 s (48 k-points) and 19 s (192 k-points) on 4 vCPUs (AMD EPYC).", "r²SCAN single point with band energies (7 atoms, 135 k-points, bands at 204 k-points): 13 s on 16 vCPUs (AMD EPYC).", "r²SCAN single point with band energies (7 atoms, 135 k-points, bands at 52 k-points): 17 s on 4 vCPUs (AMD EPYC).", "r²SCAN+SOC single point with band energies, 8 runs (7 atoms, 96 k-points): from 14 s (bands at 9 k-points) to 62 s (bands at 116 k-points) on 16 vCPUs (Intel Xeon), summing to 4.1 min.", "Gaussian-process model of a hybrid's correction to the bands, 3 runs: 1 to 2 s each on 4 vCPUs (AMD EPYC), summing to 4 s.", "HSE06+SOC single point with band energies, 2 runs (7 atoms, 16 k-points, light settings): 2.2 min (bands at 25 k-points) and 3.0 min (bands at 20 k-points) on 16 vCPUs (Intel Xeon).", "BoltzTraP2, band interpolation and Boltzmann transport (7 atoms, 5 bands, 529 irreducible k-points): 24 s on 4 vCPUs (AMD EPYC).", "BoltzTraP2, band interpolation and search for valleys (7 atoms, 5 bands, 529 irreducible k-points): 19 s on 4 vCPUs (AMD EPYC).", "Together these used 2.6 vCPU-hours."]}}